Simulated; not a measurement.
{"material": "PtSSe (S–Pt–Se from the bottom) on PtSSe (Se–Pt–S from the bottom), parallel", "series": ["One layer on PtSSe (Se–Pt–S from the bottom), parallel, on a common lattice: the upper layer changes", "PtSSe (S–Pt–Se from the bottom) on one layer, parallel, on a common lattice: the lower layer changes", "Bilayers of one compound, octahedral (T), with a centre of inversion: the compound changes"], "method": "Plane-wave PAW DFT in VASP, with static nuclei and a dipole correction, for a free-standing stack. It's relaxed in r²SCAN+rVV10 at 400 eV and 12×12 k-points, and again in each of rev-vdW-DF2, optB86b-vdW and LDA, on that method's own lattice. The lattice is the lone layer's. HSE06-D3(BJ) gives single points on the r²SCAN+rVV10 structures, at 350 eV and 9×9 k-points. Levels are generalised Kohn–Sham ones, on the mesh and the lines of symmetry, or for HSE06 on its mesh and at the main method's edges and valleys. Spin–orbit coupling is left out unless it's named, and starts with spin were tried in r²SCAN+rVV10. Each layer's type of structure is assumed, and it may never have been made in that form. The whole upper layer is shifted along the cell's long diagonal, and at each shift only its mean place in the plane is held. Each stacking keeps its symmetry, which in the hollows is threefold. Barriers and stresses are read from a Fourier series through those energies and slopes. Real bilayers switch by moving their walls, so the barrier gives no coercive field. The FFT grids are set by hand, so that compared runs share them, and VASP warns wherever one is under its accurate size.", "definitions": "In the eclipsed stacking the facing anions lie over each other, and the hollow ones are a third and two thirds of the cell's long diagonal from it. A stacking's letters are its planes' sites from the bottom, with capitals for the anions and a space between layers. Two layers are parallel if the sites run the same way from the first plane of each to its second. The binding energy is against the layers alone on the same lattice, per area of one interface, and a spacing is between the facing planes of atoms.", "known_errors": ["Against measurements, r²SCAN+rVV10's mean absolute error, as a share of their mean, is 16% for the steps of BN's and four dichalcogenides' parallel stacks of 2 to 6 layers (chiefly Wang et al., arXiv:2108.07659, and Cao et al., arXiv:2407.20303; 14 values, mostly too low; 18% in changes between like cases, with 13 of 16 the right way; mark met); 2.8% for a BN bilayer's steps up to 1.7 GPa (arXiv:2609.30491; 5 values, mostly too high; 13% in changes between like cases, with 10 of 10 the right way; mark met); 6% for the splittings at K between the layers of WSe₂ (2 values; 36% in changes between like cases, with 1 of 1 the right way; mark met); 7% for bilayers' shear modes (10 values, mostly too low; 29% in changes between like cases, with 4 of 4 the right way; mark met); 6% for their breathing modes (7 values, mostly too low; 48% in changes between like cases, with 5 of 5 the right way; mark met); 51% for a shear wall's width in WS₂ (Weston et al., arXiv:1911.12664, who don't define it; 1 value, too high; mark missed); 0.3% for hexagonal layers' lattice constants, against their bulk crystals' (11 values, mostly too high; 2.2% in changes between like cases, with 53 of 53 the right way; mark met); 1.6% for the distances between layers' middles, against their bulk crystals' (13 values, mostly too high; 3.4% in changes between like cases, with 67 of 67 the right way; mark met). The marks are our own, and were set beforehand.", "Barriers and binding energies weren't checked against measurements. In an early sample of these bilayers, the bridge's energy differs from the RPA's by 6% (40 cases, and 30% at worst) in r²SCAN+rVV10, and by 77% (40 cases, mostly above, and 124% at worst) in HSE06-D3(BJ). Neither the RPA nor HSE06-D3(BJ) has its own spacings, on which that energy depends steeply.", "The LDA has no long-range dispersion. Its binding energies in an early sample of bilayers differ from r²SCAN+rVV10's by 34% (144 cases, mostly below, and 50% at worst).", "In an early sample, Quantum ESPRESSO differs from VASP by 7% (47 cases, mostly below, and at worst −9.9 against +1.9 mV) in the step, and 11% (56 cases, mostly below, and 18% at worst) in the bridge's energy. Each such percentage is the sum of the differences' sizes over the sum of the values'. A later case can differ by more than the sample's worst.", "A Janus layer's own step differs between the codes through Quantum ESPRESSO's potentials, which were made for PBE. In one MoSSe layer its step is 11% under VASP's with PseudoDojo's and 5% over with SG15's, while harder potentials move VASP's by under 2%.", "Band edges and gaps weren't checked against measurements. These methods' gaps, HSE06's included, are usually under a free layer's quasiparticle gap."], "layers_from_the_bottom": [{"layer": "PtSSe (Se–Pt–S from the bottom)", "structure": "octahedral (T)", "r²SCAN+rVV10": {"own_lattice_constant_A": 3.607, "strain_percent": 0.0, "size_of_its_own_step_V": 0.737}}, {"layer": "PtSSe (S–Pt–Se from the bottom)", "structure": "octahedral (T)", "r²SCAN+rVV10": {"own_lattice_constant_A": 3.607, "strain_percent": 0.0, "size_of_its_own_step_V": 0.737}}], "symmetry": "The pair has a centre of inversion at every shift, so no stacking has a dipole, and it isn't a sliding ferroelectric.", "lattice_constant_A": {"r²SCAN+rVV10": 3.607, "rev-vdW-DF2": 3.628, "optB86b-vdW": 3.625, "LDA": 3.596}, "binding_energy_in_the_lower_hollow_meV_per_A2": {"r²SCAN+rVV10": 22.41, "LDA": 25.19}, "stackings": {"first hollow": {"sites": "AcB CbA", "spacing_A": {"r²SCAN+rVV10": 3.01, "rev-vdW-DF2": 2.942, "optB86b-vdW": 2.947, "LDA": 2.852}, "upward_force_left_on_the_upper_layer_eV_per_A_per_cell": {"HSE06-D3(BJ)": -0.117}, "shear_mode_of_rigid_layers_per_cm": {"r²SCAN+rVV10": 13.3, "rev-vdW-DF2": 11.9, "optB86b-vdW": 12.0, "LDA": 10.9}, "breathing_mode_of_rigid_layers_per_cm": {"r²SCAN+rVV10": 28.7, "rev-vdW-DF2": 29.1, "optB86b-vdW": 28.9, "LDA": 30.3}, "gap_eV": {"r²SCAN+rVV10": 1.048, "rev-vdW-DF2": 0.772, "rev-vdW-DF2 with spin–orbit coupling": 0.786, "optB86b-vdW": 0.798, "LDA": 0.705, "HSE06": 1.575}, "valence_and_conduction_edges_against_the_vacuum_above_eV": {"r²SCAN+rVV10": [-5.384, -4.336], "rev-vdW-DF2": [-5.287, -4.515], "rev-vdW-DF2 with spin–orbit coupling": [-5.28, -4.494], "optB86b-vdW": [-5.245, -4.448], "LDA": [-5.212, -4.507], "HSE06": [-5.64, -4.065]}, "their_places": {"r²SCAN+rVV10": ["0.25 of the way from Γ to K, with 50% and 50% on the layers from the bottom", "0.73 of the way from Γ to K, with 50% and 50% on the layers from the bottom"], "rev-vdW-DF2 with spin–orbit coupling": ["0.25 of the way from Γ to K, with 50% and 50% on the layers from the bottom", "0.50 of the way from Γ to M, with 50% and 50% on the layers from the bottom"], "HSE06": ["0.25 of the way from Γ to K, with 50% and 50% on the layers from the bottom", "0.50 of the way from Γ to M, with 50% and 50% on the layers from the bottom"]}}, "second hollow": {"sites": "AcB AcB", "energy_over_the_first_hollow_meV_per_cell": {"r²SCAN+rVV10": -43.69, "optB86b-vdW": -80.8, "LDA": -153.38, "HSE06-D3(BJ)": -104.19}, "spacing_A": {"r²SCAN+rVV10": 2.57, "rev-vdW-DF2": 2.349, "optB86b-vdW": 2.364, "LDA": 2.113}, "upward_force_left_on_the_upper_layer_eV_per_A_per_cell": {"HSE06-D3(BJ)": -0.148}, "shear_mode_of_rigid_layers_per_cm": {"r²SCAN+rVV10": 26.6, "rev-vdW-DF2": 32.0, "optB86b-vdW": 31.4, "LDA": 39.6}, "breathing_mode_of_rigid_layers_per_cm": {"r²SCAN+rVV10": 25.5, "rev-vdW-DF2": 31.2, "optB86b-vdW": 30.2, "LDA": 43.1}, "gap_eV": {"r²SCAN+rVV10": 0.716, "rev-vdW-DF2 with spin–orbit coupling": 0.407, "optB86b-vdW": 0.411, "LDA": 0.247, "HSE06": 1.198}, "valence_and_conduction_edges_against_the_vacuum_above_eV": {"r²SCAN+rVV10": [-5.1, -4.384], "rev-vdW-DF2 with spin–orbit coupling": [-4.957, -4.55], "optB86b-vdW": [-4.912, -4.502], "LDA": [-4.824, -4.577], "HSE06": [-5.313, -4.115]}, "their_places": {"r²SCAN+rVV10": ["0.23 of the way from Γ to K, with 50% and 50% on the layers from the bottom", "0.83 of the way from Γ to K, with 50% and 50% on the layers from the bottom"], "rev-vdW-DF2 with spin–orbit coupling": ["0.21 of the way from Γ to K, with 50% and 50% on the layers from the bottom", "0.86 of the way from Γ to K, with 50% and 50% on the layers from the bottom"], "HSE06": ["0.23 of the way from Γ to K, with 50% and 50% on the layers from the bottom", "0.50 of the way from Γ to M, with 50% and 50% on the layers from the bottom"]}}, "bridge": {"sites": "midway between the hollows", "energy_over_the_first_hollow_meV_per_cell": {"r²SCAN+rVV10": 8.48, "LDA": -9.44, "HSE06-D3(BJ)": 2.65}, "spacing_A": {"r²SCAN+rVV10": 3.001, "LDA": 2.734}, "upward_force_left_on_the_upper_layer_eV_per_A_per_cell": {"HSE06-D3(BJ)": -0.118}}, "eclipsed": {"sites": "AcB BaC", "energy_over_the_first_hollow_meV_per_cell": {"r²SCAN+rVV10": 87.45, "optB86b-vdW": 85.99, "LDA": 74.59, "HSE06-D3(BJ)": 141.43}, "spacing_A": {"r²SCAN+rVV10": 3.688, "rev-vdW-DF2": 3.573, "optB86b-vdW": 3.569, "LDA": 3.532}, "upward_force_left_on_the_upper_layer_eV_per_A_per_cell": {"HSE06-D3(BJ)": -0.096}}}, "sliding_between_the_hollows": {"methods_agree_on_the_lower_hollow": "yes", "barrier_from_the_lower_hollow_meV_per_cell": {"r²SCAN+rVV10": 53.57, "LDA": 156.39}, "barrier_from_the_lower_hollow_meV_per_A2": {"r²SCAN+rVV10": 4.756, "LDA": 13.963}, "barrier_from_the_higher_hollow_meV_per_cell": {"r²SCAN+rVV10": 9.88, "LDA": 3.01}, "largest_shear_stress_out_of_the_lower_hollow_MPa": {"r²SCAN+rVV10": 1103.0, "optB86b-vdW": 1658.0, "LDA": 3044.0}}, "r²SCAN+rVV10_along_the_long_diagonal": {"shift_from_the_eclipsed_stacking_A": [0.0, 1.041, 2.082, 2.603, 3.123, 3.644, 4.164, 5.206], "energy_meV_per_cell": [87.45, 54.25, 0.0, 7.25, 8.48, -14.21, -43.69, 52.87], "spacing_A": [3.688, 3.372, 3.01, 3.034, 3.001, 2.795, 2.57, 3.325]}, "r²SCAN+rVV10_structure_in_the_second_hollow": {"cell_A": [[3.1233, -1.8033, 0.0], [3.1233, 1.8033, 0.0], [0.0, 0.0, 23.0]], "fractional_positions": {"Se": "0.6667 0.6667 0.3322; 0.0000 0.0000 0.6678", "Pt": "0.3333 0.3333 0.3914; 0.3333 0.3333 0.6086", "S": "0.0000 0.0000 0.4441; 0.6667 0.6667 0.5559"}}, "run_times": ["r²SCAN+rVV10 relaxation in VASP, 6 runs (3 to 6 atoms): 78 to 231 s each on 8 vCPUs (AMD EPYC).", "r²SCAN+rVV10 relaxation in VASP, 6 runs (6 atoms): 179 to 934 s each on 16 vCPUs (AMD EPYC, Intel Xeon).", "r²SCAN+rVV10 single point and bands in VASP, 2 runs (6 atoms): 103 to 335 s each on 16 vCPUs (AMD EPYC).", "r²SCAN+rVV10 single points in VASP, 2 runs (6 atoms): 445 to 584 s each on 8 vCPUs (AMD EPYC).", "rev-vdW-DF2 relaxation in VASP, 10 runs (3 to 6 atoms): 50 to 361 s each on 8 vCPUs (AMD EPYC, Intel Xeon).", "rev-vdW-DF2 single point and bands in VASP, 2 runs (6 atoms): 44 to 78 s each on 8 vCPUs (AMD EPYC).", "rev-vdW-DF2 single point and bands with spin–orbit coupling in VASP, 2 runs (6 atoms): 189 to 205 s each on 16 vCPUs (AMD EPYC, Intel Xeon).", "rev-vdW-DF2 single points in VASP, 2 runs (6 atoms): 123 to 277 s each on 8 vCPUs (AMD EPYC).", "optB86b-vdW relaxation in VASP, 10 runs (3 to 6 atoms): 41 to 499 s each on 8 vCPUs (AMD EPYC, Intel Xeon).", "optB86b-vdW single point and bands in VASP, 2 runs (6 atoms): 61 to 100 s each on 8 vCPUs (AMD EPYC).", "optB86b-vdW single points in VASP, 2 runs (6 atoms): 143 to 225 s each on 8 vCPUs (AMD EPYC).", "LDA relaxation in VASP, 10 runs (3 to 6 atoms): 28 to 319 s each on 8 vCPUs (AMD EPYC, Intel Xeon).", "LDA single point and bands in VASP, 2 runs (6 atoms): 72 to 89 s each on 8 vCPUs (AMD EPYC).", "LDA single points in VASP, 2 runs (6 atoms): 220 to 234 s each on 8 vCPUs (AMD EPYC).", "HSE06-D3(BJ) single point in VASP, 4 runs (6 atoms): 492 to 710 s each on 32 vCPUs (AMD EPYC, Intel Xeon).", "r²SCAN+rVV10 single points with spin in VASP, 2 runs (6 atoms): 446 to 450 s each on 8 vCPUs (AMD EPYC).", "r²SCAN+rVV10 single points of the layers, together and alone, in VASP, 2 runs (6 atoms): 177 to 261 s each on 8 vCPUs (AMD EPYC)."]}